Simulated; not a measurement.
{"formula": "Mn3SnO6", "space_group": "Pc", "property": "altermagnetism and spin splitting", "method": {"name": "r²SCAN+U (U = 1.7 eV on Mn)", "program": "dft", "known_error": "Its classing of a given order agreed with a second analysis for all 137 antiferromagnets in our tests, and r²SCAN overstated the largest splitting by 40% in the one metal that we set against photoemission (Yang et al., arXiv:2405.12575)."}, "notes": ["These values belong to the calculated collinear order, which may well not be the real one, and another order would have others.", "The remaining notes are on the crystal's structure and ground state.", "In our tests on oxides, the gap in r²SCAN with a U missed measured ones by 0.5 eV on average, and was about as often too wide as too narrow.", "r²SCAN+U can choose the wrong magnetic order, or give one to a crystal that really has none.", "With a U, an order of the d orbitals can distort a crystal far more than it really does."], "structure": {"cell": {"a": 5.076, "b": 5.232, "c": 9.574, "beta": 120.86}, "sites": [["Mn", "2a", 0, 0.1839, 0], ["Mn", "2a", 0.209, 0.2457, 0.718], ["Mn", "2a", 0.4184, 0.3036, 0.4525], ["Sn", "2a", 0.7062, 0.2587, 0.2128], ["O", "2a", 0.0905, 0.0678, 0.2612], ["O", "2a", 0.3059, 0.4593, 0.1356], ["O", "2a", 0.3813, 0.0362, 0.607], ["O", "2a", 0.6389, 0.3395, 0.9802], ["O", "2a", 0.7831, 0.1407, 0.435], ["O", "2a", 0.9907, 0.4249, 0.8025]], "relaxed_in": "r²SCAN+U (U = 1.7 eV on Mn)", "starting_structure": "a calculated one from the Alexandria database"}, "values": {"is_altermagnet": true, "largest_spin_moment_within_a_sphere_μB": 4.14, "wave_type": "d", "mean_splitting_in_the_top_1_eV_of_filled_states_eV": 0.018, "mean_splitting_in_the_bottom_1_eV_of_empty_states_eV": 0.017, "largest_splitting_in_those_filled_states_eV": 0.137, "is_clearly_below_other_sorts_of_order": false, "best_other_order_less_best_altermagnet_meV_per_magnetic_atom": null}, "ground_state": {"method": "r²SCAN+U", "program": "dft", "energy_above_hull_meV_per_atom": 87, "magnetic_order": "antiferromagnetic"}, "notes_on_the_results": {"notes": ["In the calculated order, spins are parallel out to 2.87 Å, and opposed in all of the Mn2–Mn3 pairs at 3.05 Å and in none at 3.23 Å. An element's sites are numbered as they come in the structure. The real crystal's pattern can be another.", "It is an altermagnet, of d-wave type. No translation or inversion takes one spin's atoms to the other's, but a glide reflection does. So the two spins' bands are split, with a sign that changes across two surfaces through Γ. Of the orders that were searched, the best that isn't an altermagnet came out no higher than it. That compares the best order of each sort on the structure and k-points of the search's rougher runs, and so leaves out what each gains by relaxing. An order that alternates from cell to cell is no altermagnet. For each of the 7 distinct ways to double the cell, the one that is most like this order was also run, with no atom moved from this order's own relaxed structure. The lowest of those, which alternates across the (1 0 −1) planes, lies 16 meV per Mn higher.", "The splittings leave out spin–orbit coupling, and are between each band and the same band of the other spin at its k-point. A mean splitting is over a mesh of 1,009 k-points that is skewed to keep off the planes where symmetry allows no splitting. The largest splitting found in the top 1 eV of the filled states is 0.14 eV, between −1.10 and −0.96 eV from the valence top, at a point near k = (0.21, 0.19, −0.31). Bands are paired in order of energy, which understates a splitting where they cross. Here k is in the reciprocal axes of the conventional cell.", "Its class and wave type belong to the distorted crystal, and can be others in space group P2_1/c, with which the relaxation began.", "The remaining notes are on the crystal's structure and ground state.", "The crystal's relaxation began in space group P2_1/c with 20 atoms in the primitive cell, and didn't keep that symmetry.", "Against the structure on which the magnetic orders were first compared, the lowest one's relaxation shifts atoms by up to 0.18 Å."]}, "run_times": {"this_property": ["r²SCAN+U single point with band energies (20 atoms, 200 k-points, bands at 504 k-points, spin-polarised): 72 s on 16 vCPUs (AMD EPYC).", "r²SCAN+U single point, 8 runs (spin-polarised): from 22 s (20 atoms, 96 k-points) to 53 s (40 atoms, 48 k-points) on 16 vCPUs (AMD EPYC), summing to 5.2 min.", "Together these used 1.7 vCPU-hours."]}}